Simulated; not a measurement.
{"material": "amorphous Hf₄₉Si₂₆La₂₅ oxide", "family": "amorphous high-κ oxides", "design": {"base": "Hf", "second": "Si", "second_percent": 26, "third": "La", "third_percent": 25, "fourth": null, "fourth_percent": 0, "nitrogen": 0}, "nominal_atomic_percent": {"Hf": 17.04, "La": 8.7, "O": 65.22, "Si": 9.04}, "method": "One cell of this glass, which learned potentials quenched from the melt and DFT then relaxed. One cell's values scatter about the glass's. Springs kept the hot anions from pairing. So fast a quench leaves more disorder than a real glass has, and the composition may really crystallise or unmix. VASP then calculated the cells in r²SCAN+rVV10 at one k-point, without spin. A learned potential proposes how the ions follow a strain or a field, and directions in which it slides are pinned. That can leave one cell's modulus a fifth too high. The moduli are Voigt's averages, an upper bound. Neighbours are counted within 1.32 times the cation's usual distance to its three nearest anions, and their means are over the cations. The mean bond length averages each kind of bond's median. The formation energy is from the elements' crystals and molecules, with no correction. The electrons' responses are plain r²SCAN's. The spectrum is of independent electrons on a finer mesh, with the empty bands raised by HSE06's shift. Tauc's line is fitted where α is 30,000 to 200,000 per cm, and no gap is given where it ends well below the cells' lowest transitions. The index is at 633 nm, from ε∞ in a finite field, with that spectrum's dispersion.", "check_against_measurements": {"summary": "Against measurements on dense films and bulk glasses of oxides and oxynitrides, this method's mean error, and its root-mean-square error in a change, were: density 1% low and 5% (45 cases); Young's modulus 18% low and 21% (29 cases); index 1% high and 3% (34 cases); dielectric constant κ 3% low and 37% (76 cases); Tauc gap 13% low and 23% (31 cases, and 1 with no value). Over amorphous materials of all sorts, they were 1% high and 2% for 50 bond lengths, and 1% high and 13% for 53 coordination numbers. No formation energy or thermal conductivity was compared.", "properties": {"density": {"bar": "met", "least_change_taken_as_resolved": "12%"}, "Young's modulus": {"bar": "missed, with an error in a change of 21% (23% among films), against a bar of 11% and 64% for predicting no change", "least_change_taken_as_resolved": "26%"}, "refractive index": {"bar": "missed, with an error in a change of 4.1% among films, against a bar of 3.5% and 19% for predicting no change", "least_change_taken_as_resolved": "7%"}, "dielectric constant κ": {"bar": "missed, with an error in a change of 37% (45% among films), against a bar of 15% and 90% for predicting no change", "least_change_taken_as_resolved": "57%"}, "Tauc gap": {"bar": "missed, with an error in a change of 23%, against a bar of 9% and 39% for predicting no change", "least_change_taken_as_resolved": "26%"}, "mean bond length": {"bar": "missed, with an error in a change of 2.7% among films, against a bar of 2% and 22% for predicting no change", "least_change_taken_as_resolved": "4%"}, "mean coordination number": {"bar": "missed, with an error in a change of 13% (15% among films), against a bar of 10% and 69% for predicting no change", "least_change_taken_as_resolved": "17%"}}}, "atoms_in_the_cell": {"Hf": 17, "La": 8, "O": 64, "Si": 9}, "density_g_per_cm3": 6.832, "youngs_modulus_gpa": 110.527, "mean_coordination": 5.853, "mean_bond_length_angstrom": 2.114, "formation_energy_ev_per_atom": -3.55, "static_dielectric_constant": 16.098, "refractive_index": 1.933, "tauc_gap_ev": 5.762, "bulk_modulus_gpa": 104.112, "shear_modulus_gpa": 41.769, "electronic_dielectric_constant": 3.645, "hse06_gap_between_levels_at_gamma_ev": 5.716, "failures": [], "structure_from_the_learned_potential": {"cubic_cell_side_angstrom": 11.014, "positions_angstrom": {"Hf": [[3.374, 6.334, 7.681], [10.796, 10.183, 5.025], [7.193, 8.274, 10.445], [1.367, 8.835, 1.951], [5.376, 1.238, 4.447], [10.393, 9.171, 9.794], [8.05, 1.901, 3.171], [5.959, 4.713, 10.197], [3.058, 2.106, 10.293], [8.954, 9.915, 1.634], [4.629, 3.705, 2.204], [9.309, 6.044, 8.462], [5.676, 1.202, 8.582], [8.244, 2.849, 8.733], [0.65, 4.125, 8.004], [4.884, 3.902, 6.805], [2.522, 0.723, 2.823]], "La": [[3.415, 8.714, 5.122], [8.796, 4.71, 5.349], [10.764, 1.657, 0.845], [8.026, 8.17, 5.018], [1.94, 5.311, 4.086], [1.686, 5.199, 0.312], [2.515, 1.06, 6.523], [5.316, 10.658, 1.235]], "O": [[6.468, 2.931, 7.494], [1.444, 0.912, 9.758], [1.217, 8.785, 10.617], [6.192, 0.361, 6.161], [2.66, 4.224, 2.261], [10.912, 5.835, 6.839], [10.795, 10.393, 0.829], [9.334, 9.713, 3.573], [2.412, 4.561, 7.178], [8.554, 0.88, 1.488], [0.635, 2.106, 7.652], [8.733, 10.299, 6.018], [4.138, 5.84, 5.834], [9.962, 1.992, 9.614], [4.227, 10.724, 7.926], [6.297, 4.837, 5.657], [8.614, 6.122, 1.499], [1.757, 2.07, 4.157], [3.775, 11.013, 4.431], [0.981, 10.392, 3.305], [10.238, 1.987, 3.165], [6.367, 4.623, 1.302], [4.394, 8.132, 7.611], [6.204, 2.858, 3.434], [9.592, 6.556, 3.913], [6.038, 6.678, 10.466], [7.01, 5.93, 3.596], [9.474, 3.951, 7.558], [1.933, 7.376, 6.581], [7.843, 4.811, 9.38], [1.938, 7.723, 3.535], [2.558, 6.747, 9.499], [7.071, 8.994, 1.311], [1.795, 3.561, 9.689], [4.027, 2.33, 8.313], [10.562, 8.291, 5.712], [10.624, 10.651, 8.49], [4.807, 5.096, 8.526], [2.689, 7.404, 0.967], [10.892, 5.236, 9.502], [4.686, 0.839, 10.387], [1.633, 10.077, 5.954], [4.242, 3.72, 0.127], [6.67, 0.265, 3.216], [5.629, 7.6, 4.794], [2.071, 1.728, 1.119], [3.088, 10.037, 1.8], [4.538, 5.281, 3.502], [10.812, 7.853, 8.277], [8.668, 9.819, 10.54], [3.821, 9.037, 10.057], [10.385, 8.015, 1.705], [7.9, 0.964, 7.919], [4.335, 1.616, 2.454], [8.352, 6.601, 6.756], [10.857, 1.106, 5.511], [8.136, 1.797, 5.22], [6.664, 2.527, 9.965], [4.203, 2.536, 5.522], [0.233, 5.552, 2.126], [8.476, 3.878, 2.782], [0.045, 3.809, 4.975], [8.902, 7.493, 9.8], [6.153, 9.566, 9.236]], "Si": [[0.129, 1.116, 8.829], [7.825, 0.578, 6.312], [2.639, 8.024, 10.484], [0.16, 2.289, 4.463], [0.327, 7.419, 6.807], [7.568, 5.143, 2.289], [4.632, 9.34, 8.649], [9.983, 6.544, 2.345], [5.533, 5.945, 4.648]]}}, "structure_relaxed_by_dft": {"cubic_cell_side_angstrom": 10.964, "positions_angstrom": {"Hf": [[3.354, 6.298, 7.641], [10.725, 10.133, 5.003], [7.163, 8.251, 10.381], [1.382, 8.741, 1.968], [5.36, 1.248, 4.433], [10.339, 9.152, 9.77], [8.025, 1.902, 3.148], [5.923, 4.706, 10.157], [3.068, 2.059, 10.214], [8.907, 9.903, 1.608], [4.597, 3.673, 2.185], [9.27, 6.032, 8.455], [5.684, 1.161, 8.522], [8.203, 2.854, 8.727], [0.64, 4.102, 7.971], [4.879, 3.885, 6.778], [2.505, 0.693, 2.826]], "La": [[3.402, 8.675, 5.102], [8.74, 4.684, 5.342], [10.735, 1.692, 0.83], [7.975, 8.131, 4.986], [1.96, 5.239, 4.128], [1.715, 5.138, 0.318], [2.517, 1.059, 6.503], [5.288, 10.581, 1.249]], "O": [[6.487, 2.935, 7.446], [1.496, 0.859, 9.62], [1.212, 8.718, 10.604], [6.15, 0.395, 6.197], [2.622, 4.127, 2.279], [10.865, 5.807, 6.819], [10.72, 10.374, 0.755], [9.266, 9.71, 3.551], [2.412, 4.523, 7.118], [8.509, 0.916, 1.451], [0.622, 2.101, 7.578], [8.673, 10.239, 6.005], [4.106, 5.827, 5.774], [9.949, 1.993, 9.563], [4.168, 10.672, 7.872], [6.269, 4.832, 5.612], [8.57, 6.108, 1.469], [1.741, 2.044, 4.147], [3.757, 0.007, 4.441], [0.952, 10.332, 3.267], [10.19, 2.005, 3.146], [6.325, 4.615, 1.294], [4.385, 8.077, 7.558], [6.18, 2.85, 3.395], [9.535, 6.516, 3.892], [5.978, 6.677, 10.402], [6.962, 5.954, 3.568], [9.427, 3.95, 7.547], [1.921, 7.35, 6.555], [7.824, 4.805, 9.396], [1.922, 7.644, 3.549], [2.541, 6.697, 9.447], [7.045, 8.943, 1.308], [1.769, 3.498, 9.644], [4.04, 2.315, 8.253], [10.495, 8.242, 5.673], [10.55, 10.595, 8.417], [4.797, 5.079, 8.478], [2.719, 7.334, 0.972], [10.856, 5.218, 9.48], [4.695, 0.802, 10.331], [1.609, 10.041, 5.923], [4.189, 3.711, 0.117], [6.656, 0.249, 3.224], [5.587, 7.596, 4.758], [2.085, 1.65, 1.08], [3.101, 9.937, 1.852], [4.514, 5.258, 3.455], [10.759, 7.829, 8.251], [8.592, 9.818, 10.467], [3.808, 8.99, 10.009], [10.337, 8.008, 1.718], [7.888, 0.961, 7.916], [4.321, 1.585, 2.461], [8.302, 6.585, 6.76], [10.749, 1.096, 5.489], [8.083, 1.797, 5.2], [6.607, 2.537, 9.926], [4.176, 2.561, 5.46], [0.239, 5.533, 2.087], [8.433, 3.887, 2.794], [0.047, 3.792, 4.996], [8.886, 7.473, 9.811], [6.133, 9.544, 9.14]], "Si": [[0.138, 1.097, 8.757], [7.796, 0.588, 6.31], [2.636, 7.966, 10.445], [0.15, 2.278, 4.46], [0.316, 7.394, 6.781], [7.526, 5.143, 2.275], [4.603, 9.296, 8.592], [9.939, 6.519, 2.325], [5.497, 5.936, 4.605]]}}, "run_times": ["melt and quench on the learned potential PET-MAD-S 1.6 (with VASP's single points, to correct its pressure), 6 runs (98 to 103 atoms): 5,070 to 8,109 s each on 4 vCPUs (AMD EPYC).", "r²SCAN+rVV10 relaxation in VASP, 6 runs (98 to 103 atoms): 339 to 1,768 s each on 16 vCPUs (AMD EPYC, Intel Xeon).", "r²SCAN response to a field in VASP, 4 runs (98 to 103 atoms): 2,153 to 2,302 s each on 16 vCPUs (AMD EPYC).", "r²SCAN+rVV10 force constants in VASP, 4 runs (98 to 103 atoms): 996 to 1,508 s each on 16 vCPUs (AMD EPYC).", "r²SCAN+rVV10 elastic constants in VASP, 6 runs (98 to 103 atoms): 1,143 to 2,001 s each on 16 vCPUs (AMD EPYC, Intel Xeon).", "HSE06 levels in VASP, 4 runs (98 to 103 atoms): 306 to 403 s each on 16 vCPUs (AMD EPYC).", "r²SCAN optical spectrum in VASP, 4 runs (98 to 103 atoms): 802 to 1,250 s each on 16 vCPUs (AMD EPYC, Intel Xeon)."]}